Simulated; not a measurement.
{"material": "amorphous Ta₉₀Sc₁₀ oxide", "family": "amorphous high-κ oxides", "design": {"base": "Ta", "second": "Sc", "second_percent": 10, "third": null, "third_percent": 0, "fourth": null, "fourth_percent": 0, "nitrogen": 0}, "nominal_atomic_percent": {"O": 70.59, "Sc": 2.94, "Ta": 26.47}, "method": "One cell of this glass, which learned potentials quenched from the melt and DFT then relaxed. One cell's values scatter about the glass's. Springs kept the hot anions from pairing. So fast a quench leaves more disorder than a real glass has, and the composition may really crystallise or unmix. VASP then calculated the cells in r²SCAN+rVV10 at one k-point, without spin. A cell counts as relaxed if no force is over 0.15 eV/Å. A learned potential proposes how the ions follow a strain or a field, and directions in which it slides are pinned. That can leave one cell's modulus a fifth too high. The moduli are Voigt's averages, an upper bound. Neighbours are counted within 1.32 times the cation's usual distance to its three nearest anions, and their means are over the cations. The mean bond length averages each kind of bond's median. The formation energy is from the elements' crystals and molecules, whose runs had their own cutoff and k-meshes, with no correction. The electrons' responses are plain r²SCAN's. The spectrum is of independent electrons on a finer mesh, with the empty bands raised by HSE06's shift. Tauc's line is fitted where α is 30,000 to 200,000 per cm, and no gap is given where it ends well below the cells' lowest transitions. The index is at 633 nm, from ε∞ in a finite field, with that spectrum's dispersion.", "check_against_measurements": {"summary": "Against measurements on dense films and bulk glasses of oxides and oxynitrides, this method's mean error, and its root-mean-square error in a change, were: density 1% low and 5% (45 cases); Young's modulus 18% low and 21% (29 cases); index 1% high and 3% (34 cases); dielectric constant κ 3% low and 37% (76 cases); Tauc gap 13% low and 23% (31 cases, and 1 with no value). Over amorphous materials of all sorts, they were 1% high and 2% for 50 bond lengths, and 1% high and 13% for 53 coordination numbers. No formation energy or thermal conductivity was compared.", "properties": {"density": {"bar": "met", "least_change_taken_as_resolved": "12%"}, "Young's modulus": {"bar": "missed, with an error in a change of 21% (23% among films), against a bar of 11% and 64% for predicting no change", "least_change_taken_as_resolved": "26%"}, "refractive index": {"bar": "missed, with an error in a change of 4.1% among films, against a bar of 3.5% and 19% for predicting no change", "least_change_taken_as_resolved": "7%"}, "dielectric constant κ": {"bar": "missed, with an error in a change of 37% (45% among films), against a bar of 15% and 90% for predicting no change", "least_change_taken_as_resolved": "57%"}, "Tauc gap": {"bar": "missed, with an error in a change of 23%, against a bar of 9% and 39% for predicting no change", "least_change_taken_as_resolved": "26%"}, "mean bond length": {"bar": "missed, with an error in a change of 2.7% among films, against a bar of 2% and 22% for predicting no change", "least_change_taken_as_resolved": "4%"}, "mean coordination number": {"bar": "missed, with an error in a change of 13% (15% among films), against a bar of 10% and 69% for predicting no change", "least_change_taken_as_resolved": "17%"}}}, "atoms_in_the_cell": {"O": 72, "Sc": 3, "Ta": 27}, "density_g_per_cm3": 7.236, "youngs_modulus_gpa": 86.61, "mean_coordination": 5.567, "mean_bond_length_angstrom": 1.962, "formation_energy_ev_per_atom": -3.075, "static_dielectric_constant": 18.558, "refractive_index": 2.098, "tauc_gap_ev": 4.7, "bulk_modulus_gpa": 62.549, "shear_modulus_gpa": 34.119, "electronic_dielectric_constant": 4.222, "hse06_gap_between_levels_at_gamma_ev": 4.66, "failures": [], "structure_from_the_learned_potential": {"cubic_cell_side_angstrom": 11.282, "positions_angstrom": {"O": [[7.551, 8.177, 0.218], [9.379, 1.634, 2.272], [4.337, 9.149, 6.991], [5.792, 7.848, 2.422], [6.341, 1.543, 1.537], [7.153, 1.338, 10.351], [8.667, 4.807, 5.726], [1.94, 10.534, 7.211], [3.34, 3.532, 9.525], [1.629, 7.688, 0.196], [9.319, 4.193, 3.238], [2.278, 6.242, 3.15], [5.983, 10.132, 11.036], [1.528, 9.628, 9.573], [0.813, 9.518, 4.535], [6.131, 4.184, 6.365], [7.116, 8.678, 8.762], [9.713, 8.252, 1.994], [5.408, 9.555, 4.483], [0.546, 3.793, 2.196], [4.713, 2.634, 4.964], [2.354, 4.245, 6.653], [8.265, 8.81, 3.851], [4.202, 7.188, 4.69], [3.144, 4.006, 0.935], [10.008, 0.773, 8.748], [8.981, 3.213, 10.116], [1.329, 7.029, 8.533], [1.217, 1.376, 8.944], [3.657, 1.867, 7.032], [10.219, 2.762, 7.495], [10.985, 1.491, 11.245], [5.715, 0.314, 6.635], [2.61, 3.484, 3.684], [6.384, 0.899, 4.075], [10.262, 9.019, 8.335], [0.054, 9.861, 0.623], [3.272, 11.163, 5.26], [6.898, 6.395, 5.025], [5.748, 6.853, 7.289], [7.124, 10.264, 2.31], [5.872, 3.919, 11.05], [5.748, 2.603, 8.544], [10.314, 10.523, 3.053], [6.394, 3.925, 3.231], [3.085, 8.909, 2.432], [10.205, 7.258, 10.395], [4.199, 8.563, 9.83], [0.239, 4.322, 4.685], [3.906, 0.24, 8.994], [7.691, 2.092, 6.697], [11.242, 6.228, 1.515], [5.716, 6.447, 10.379], [10.976, 0.016, 6.465], [10.006, 2.245, 5.069], [7.419, 4.685, 8.613], [7.908, 6.298, 2.464], [0.508, 3.899, 9.561], [9.771, 8.832, 5.825], [8.312, 10.836, 7.626], [11.087, 5.324, 7.335], [1.352, 1.693, 5.282], [8.662, 6.926, 7.519], [10.894, 6.984, 4.045], [4.099, 6.352, 1.121], [8.541, 0.001, 5.185], [0.69, 1.362, 2.467], [7.136, 9.037, 6.027], [3.144, 5.998, 9.787], [3.821, 1.672, 2.509], [2.532, 1.576, 0.185], [8.926, 10.992, 0.472]], "Sc": [[0.26, 10.704, 8.467], [10.562, 7.008, 8.458], [1.858, 4.923, 8.528]], "Ta": [[0.601, 5.603, 3.143], [11.011, 7.899, 0.598], [5.367, 8.107, 5.805], [10.296, 8.824, 4.045], [3.879, 7.412, 2.755], [5.523, 2.18, 3.105], [10.361, 4.11, 6.17], [10.633, 2.411, 9.647], [7.717, 5.109, 3.832], [1.391, 11.027, 5.464], [2.378, 8.037, 9.819], [4.296, 5.161, 11.011], [10.496, 2.642, 3.267], [9.273, 0.98, 6.75], [7.113, 10.38, 4.343], [8.542, 9.006, 7.402], [7.051, 3.185, 9.82], [7.165, 5.673, 7.021], [7.099, 0.112, 0.515], [2.792, 2.899, 5.49], [2.277, 2.665, 1.887], [5.803, 2.312, 6.694], [2.885, 1.719, 9.657], [3.981, 11.035, 7.101], [6.069, 8.299, 10.207], [7.576, 8.191, 2.071], [10.591, 0.134, 1.378]]}}, "structure_relaxed_by_dft": {"cubic_cell_side_angstrom": 11.23, "positions_angstrom": {"O": [[7.583, 8.14, 0.189], [9.34, 1.641, 2.251], [4.32, 9.055, 6.921], [5.738, 7.831, 2.327], [6.297, 1.532, 1.533], [7.117, 1.293, 10.282], [8.614, 4.825, 5.729], [1.927, 10.446, 7.149], [3.37, 3.603, 9.498], [1.606, 7.633, 0.198], [9.334, 4.199, 3.271], [2.199, 6.27, 3.089], [5.912, 10.061, 11.049], [1.539, 9.641, 9.575], [0.824, 9.431, 4.48], [6.086, 4.168, 6.347], [7.082, 8.665, 8.731], [9.678, 8.205, 2.002], [5.38, 9.492, 4.432], [0.55, 3.719, 2.168], [4.67, 2.565, 4.983], [2.387, 4.263, 6.602], [8.208, 8.725, 3.85], [4.158, 7.142, 4.604], [3.153, 3.968, 0.929], [9.98, 0.784, 8.741], [8.965, 3.192, 10.113], [1.331, 7.075, 8.442], [1.242, 1.426, 8.861], [3.594, 1.87, 7.096], [10.229, 2.772, 7.499], [11.009, 1.495, 11.218], [5.683, 0.315, 6.583], [2.624, 3.448, 3.639], [6.358, 0.9, 4.061], [10.226, 9.003, 8.31], [0.056, 9.781, 0.62], [3.248, 11.18, 5.218], [6.841, 6.414, 5.021], [5.695, 6.816, 7.29], [7.138, 10.222, 2.308], [5.868, 3.892, 11.061], [5.665, 2.585, 8.574], [10.227, 10.484, 3.058], [6.376, 3.889, 3.263], [3.056, 8.933, 2.322], [10.117, 7.196, 10.318], [4.189, 8.546, 9.773], [0.293, 4.259, 4.682], [3.915, 0.17, 8.933], [7.655, 2.116, 6.787], [11.131, 6.128, 1.47], [5.69, 6.399, 10.322], [10.922, 0.019, 6.433], [9.898, 2.258, 5.093], [7.364, 4.656, 8.61], [7.851, 6.265, 2.453], [0.531, 3.952, 9.539], [9.728, 8.789, 5.814], [8.258, 10.812, 7.644], [11.052, 5.315, 7.288], [1.286, 1.702, 5.247], [8.614, 6.911, 7.497], [10.787, 6.9, 4.034], [4.023, 6.319, 1.081], [8.494, 0.024, 5.209], [0.701, 1.296, 2.49], [7.087, 9.026, 6.019], [3.128, 6.038, 9.715], [3.777, 1.58, 2.492], [2.59, 1.592, 0.082], [8.901, 10.946, 0.45]], "Sc": [[0.281, 10.664, 8.442], [10.532, 6.993, 8.394], [1.871, 4.962, 8.455]], "Ta": [[0.558, 5.542, 3.111], [10.942, 7.814, 0.576], [5.372, 8.004, 5.715], [10.241, 8.765, 4.026], [3.817, 7.418, 2.673], [5.463, 2.159, 3.105], [10.312, 4.089, 6.132], [10.639, 2.439, 9.623], [7.697, 5.088, 3.834], [1.361, 10.968, 5.409], [2.373, 8.025, 9.775], [4.266, 5.116, 10.911], [10.486, 2.581, 3.28], [9.238, 1.001, 6.78], [7.092, 10.33, 4.348], [8.5, 8.988, 7.386], [7.033, 3.16, 9.819], [7.124, 5.655, 7.027], [7.06, 0.101, 0.521], [2.759, 2.88, 5.453], [2.282, 2.597, 1.823], [5.757, 2.305, 6.715], [2.958, 1.742, 9.486], [3.961, 10.918, 7.053], [6.046, 8.256, 10.18], [7.54, 8.164, 2.047], [10.556, 0.109, 1.357]]}}, "run_times": ["melt and quench on the learned potential PET-MAD-S 1.6, 4 runs (102 atoms): 4,509 to 6,427 s each on 4 vCPUs (Intel Xeon).", "r²SCAN+rVV10 relaxation in VASP, 6 runs (102 atoms): 672 to 2,174 s each on 16 vCPUs (AMD EPYC, Intel Xeon).", "r²SCAN response to a field in VASP, 4 runs (102 atoms): 1,351 to 3,453 s each on 16 vCPUs (AMD EPYC, Intel Xeon).", "r²SCAN response to a field in VASP (again, by damped steps, as the Born charges had missed their sum rule) (102 atoms): 5,191 s on 16 vCPUs (AMD EPYC).", "r²SCAN+rVV10 force constants in VASP, 4 runs (102 atoms): 556 to 804 s each on 16 vCPUs (AMD EPYC, Intel Xeon).", "r²SCAN+rVV10 elastic constants in VASP, 6 runs (102 atoms): 826 to 1,548 s each on 16 vCPUs (AMD EPYC, Intel Xeon).", "HSE06 levels in VASP, 4 runs (102 atoms): 285 to 415 s each on 16 vCPUs (AMD EPYC, Intel Xeon).", "r²SCAN optical spectrum in VASP, 4 runs (102 atoms): 686 to 1,069 s each on 16 vCPUs (AMD EPYC, Intel Xeon).", "melt and quench on the learned potential PET-MAD-S 1.6 (with VASP's single points, to correct its pressure), 2 runs (102 atoms): 4,855 to 9,723 s each on 4 vCPUs (AMD EPYC, Intel Xeon)."]}